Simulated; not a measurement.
{"material": "amorphous Hf₀.₉Si₀.₁O₂ on Ge", "family": "amorphous insulators on silicon, germanium and other cubic channels", "design": {"channel": "Ge", "host": "Hf", "guest": "Si", "share": 0.1, "nitrogen": 0}, "what": "one cell of amorphous Hf₀.₉Si₀.₁O₂", "formula": "Hf30O66Si3", "method": "Quenched from the melt with the learned potential PET-MAD, which also gave the vibrations, and relaxed with its cell in r²SCAN (our DFT code). The gap with vibrations is from one snapshot, so its difference from the gap at rest is noisy. A gap is at Γ. It passes over one filled level for every 20 anions, and up to as many empty ones that are spread over fewer than ten atoms. The optical permittivity is from r²SCAN in VASP.", "check_against_measurements": {"summary": "This method failed its check, against internal photoemission from one group on 12 channels and photoemission from seven groups on silicon. Between channels, a change in the insulator's conduction edge over the channel's valence edge was 0.68 eV off (root mean square), where 0.5 was allowed and predicting no change gives 0.70. A change of insulator was 0.69 eV off for electrons, against 0.64, and 0.87 for holes, against 0.92. Without silica, both were about twice as far off as predicting no change. Against internal photoemission, the conduction edges of insulators other than silica lay 0.5 eV too low on silicon, on average, and 0.5 eV too high on germanium. Barriers for holes were 0.7 eV too high on average, and Al₂O₃'s and HfO₂'s on silicon 0.9 to 2.3 eV too high. Nine of the alloy channels weren't compared, SiGe among them. The channel's gap, which the barrier for electrons subtracts, is unchecked, as are the density, the permittivity and the bonds.", "properties": {}}, "caveats": ["By our own rule, a cell is partly crystallised if its cations' strongest Bragg peak is over half a perfect crystal's. Glassy ones have 0.15 to 0.4 of it, and some lie between.", "The hybrid's gaps of these glasses can miss those of real films by about 2 eV either way. Silica's is 9.9 eV against a measured 8.9 (Afanas'ev and Stesmans, 2000)."], "quench_ps": 14.4, "partly_crystallised": false, "density_g_cm3": 8.299, "optical_permittivity_zz": 3.872, "gap_ev": {"r2scan": 4.835, "hse06": 5.927, "dielectric_dependent_pbe0": 6.763, "dielectric_dependent_pbe0_with_vibrations": 6.502}, "cations": {"Hf": {"anions_around": 6.333, "median_bond_angstrom": 2.093}, "Si": {"anions_around": 4.0, "median_bond_angstrom": 1.634}}, "largest_force_left_ev_angstrom": 0.038, "structure_from_learned_potential": {"lattice_angstrom": [[10.915, 0.0, 0.0], [0.0, 10.915, 0.0], [0.0, 0.0, 10.915]], "sites_fractional": [["O", 0.4997, 0.9457, 0.5412], ["Hf", 0.0821, 0.3927, 0.5691], ["Hf", 0.0331, 0.0891, 0.3128], ["Hf", 0.8272, 0.2464, 0.6184], ["O", 0.5902, 0.0778, 0.3063], ["O", 0.9793, 0.5313, 0.3031], ["O", 0.3958, 0.8636, 0.3121], ["Hf", 0.8648, 0.8499, 0.1755], ["Hf", 0.1646, 0.3381, 0.0149], ["Si", 0.6403, 0.4106, 0.7963], ["O", 0.6606, 0.1862, 0.0397], ["O", 0.9119, 0.2169, 0.2426], ["Hf", 0.4085, 0.0414, 0.2605], ["Hf", 0.7405, 0.1268, 0.2068], ["O", 0.1479, 0.0551, 0.7047], ["O", 0.83, 0.8841, 0.873], ["O", 0.9757, 0.7331, 0.1026], ["O", 0.9079, 0.3642, 0.4833], ["Hf", 0.6466, 0.6775, 0.6464], ["O", 0.0779, 0.8307, 0.6951], ["Hf", 0.9925, 0.6478, 0.6977], ["Hf", 0.3493, 0.3225, 0.7723], ["O", 0.0876, 0.9678, 0.9014], ["O", 0.3003, 0.8864, 0.7941], ["O", 0.8405, 0.0008, 0.3066], ["O", 0.9448, 0.7752, 0.533], ["O", 0.3855, 0.1607, 0.4239], ["O", 0.9004, 0.6455, 0.873], ["O", 0.1428, 0.7475, 0.3395], ["Hf", 0.85, 0.3951, 0.2761], ["O", 0.0281, 0.9759, 0.4537], ["O", 0.0108, 0.2417, 0.6611], ["Hf", 0.1838, 0.9904, 0.0754], ["O", 0.7183, 0.835, 0.5903], ["O", 0.5361, 0.3105, 0.8389], ["O", 0.1482, 0.1566, 0.0138], ["O", 0.5894, 0.0032, 0.8291], ["Hf", 0.1061, 0.6672, 0.0055], ["O", 0.0583, 0.4893, 0.9925], ["O", 0.8193, 0.6027, 0.6176], ["O", 0.647, 0.2741, 0.5648], ["O", 0.5406, 0.4736, 0.1323], ["Hf", 0.8781, 0.6224, 0.4373], ["O", 0.2652, 0.944, 0.514], ["O", 0.1549, 0.6683, 0.827], ["O", 0.23, 0.6048, 0.1318], ["Hf", 0.0396, 0.1601, 0.8312], ["O", 0.745, 0.7336, 0.0492], ["O", 0.461, 0.3939, 0.3752], ["Hf", 0.8343, 0.9194, 0.4819], ["O", 0.1853, 0.3684, 0.1968], ["O", 0.3627, 0.6303, 0.3186], ["Hf", 0.5155, 0.312, 0.0501], ["O", 0.7798, 0.3592, 0.7746], ["O", 0.4238, 0.6825, 0.96], ["O", 0.1386, 0.2115, 0.4251], ["O", 0.2121, 0.4429, 0.4236], ["O", 0.5413, 0.6986, 0.1799], ["O", 0.5536, 0.6642, 0.4743], ["Hf", 0.7401, 0.0447, 0.9087], ["O", 0.8551, 0.1263, 0.7966], ["O", 0.375, 0.9627, 0.1007], ["O", 0.6677, 0.7019, 0.8395], ["O", 0.8223, 0.7709, 0.3361], ["O", 0.4798, 0.7652, 0.6912], ["Hf", 0.3602, 0.7498, 0.1576], ["Hf", 0.2852, 0.302, 0.3306], ["Hf", 0.333, 0.6762, 0.7734], ["Si", 0.1565, 0.9238, 0.7773], ["O", 0.2759, 0.715, 0.5834], ["Hf", 0.884, 0.4407, 0.9313], ["O", 0.814, 0.0882, 0.5399], ["O", 0.2166, 0.8113, 0.0466], ["Hf", 0.539, 0.557, 0.3164], ["O", 0.0262, 0.9641, 0.1712], ["Hf", 0.2474, 0.1247, 0.5615], ["O", 0.7699, 0.9854, 0.0847], ["Hf", 0.5877, 0.6255, 0.0149], ["O", 0.2544, 0.309, 0.6087], ["O", 0.3466, 0.5014, 0.7553], ["Hf", 0.563, 0.2431, 0.4155], ["O", 0.6716, 0.4751, 0.9312], ["O", 0.4245, 0.2286, 0.189], ["O", 0.0206, 0.4731, 0.7278], ["O", 0.688, 0.2921, 0.2878], ["O", 0.7312, 0.5279, 0.3523], ["O", 0.0537, 0.5845, 0.5268], ["Hf", 0.4161, 0.793, 0.4861], ["O", 0.2183, 0.0815, 0.2476], ["O", 0.8338, 0.4358, 0.1036], ["O", 0.3498, 0.3445, 0.974], ["Hf", 0.4606, 0.9645, 0.7145], ["Hf", 0.1282, 0.8192, 0.5037], ["Hf", 0.1656, 0.572, 0.3038], ["O", 0.1799, 0.2896, 0.8301], ["O", 0.5929, 0.5043, 0.6964], ["O", 0.3836, 0.1329, 0.6968], ["O", 0.9684, 0.2837, 0.9495], ["Si", 0.7929, 0.748, 0.9065]]}, "structure_after_r2scan": {"lattice_angstrom": [[10.849, -0.113, -0.052], [-0.113, 11.191, -0.019], [-0.052, -0.019, 10.705]], "sites_fractional": [["O", 0.5061, 0.9334, 0.5201], ["Hf", 0.077, 0.3919, 0.5752], ["Hf", 0.0273, 0.0885, 0.3116], ["Hf", 0.8271, 0.2374, 0.62], ["O", 0.5865, 0.0828, 0.3089], ["O", 0.9779, 0.5297, 0.3003], ["O", 0.3923, 0.8602, 0.2972], ["Hf", 0.8625, 0.8533, 0.1723], ["Hf", 0.161, 0.3392, 0.0168], ["Si", 0.6442, 0.4143, 0.7935], ["O", 0.6539, 0.1791, 0.0366], ["O", 0.9071, 0.2145, 0.2405], ["Hf", 0.4018, 0.0403, 0.2688], ["Hf", 0.7362, 0.1236, 0.2061], ["O", 0.1425, 0.0543, 0.7078], ["O", 0.8283, 0.887, 0.8776], ["O", 0.9771, 0.7387, 0.1042], ["O", 0.9094, 0.3537, 0.4836], ["Hf", 0.6474, 0.6779, 0.6454], ["O", 0.0785, 0.8319, 0.6969], ["Hf", 0.9945, 0.6499, 0.6943], ["Hf", 0.3514, 0.3243, 0.7732], ["O", 0.0918, 0.9671, 0.9061], ["O", 0.3023, 0.8878, 0.7914], ["O", 0.8366, 0.0005, 0.3094], ["O", 0.9522, 0.7724, 0.5284], ["O", 0.3815, 0.1655, 0.4285], ["O", 0.9033, 0.6554, 0.8711], ["O", 0.1456, 0.745, 0.3449], ["Hf", 0.8506, 0.3896, 0.2725], ["O", 0.0327, 0.9792, 0.4573], ["O", 0.0123, 0.2413, 0.6673], ["Hf", 0.187, 0.9942, 0.0779], ["O", 0.7268, 0.8316, 0.5973], ["O", 0.5381, 0.3191, 0.8416], ["O", 0.1336, 0.1593, 0.0281], ["O", 0.5848, 0.9984, 0.8118], ["Hf", 0.1061, 0.6717, 0.0086], ["O", 0.0653, 0.4948, 0.9912], ["O", 0.8188, 0.6056, 0.6126], ["O", 0.6501, 0.2644, 0.5586], ["O", 0.5449, 0.4699, 0.1276], ["Hf", 0.8777, 0.6246, 0.4301], ["O", 0.2749, 0.9502, 0.5276], ["O", 0.1573, 0.6712, 0.8267], ["O", 0.2253, 0.6049, 0.1379], ["Hf", 0.0383, 0.1562, 0.839], ["O", 0.7459, 0.7336, 0.0507], ["O", 0.4617, 0.3991, 0.3826], ["Hf", 0.8387, 0.9156, 0.4853], ["O", 0.1887, 0.3734, 0.2015], ["O", 0.3663, 0.63, 0.3257], ["Hf", 0.5134, 0.3056, 0.059], ["O", 0.7796, 0.3572, 0.7691], ["O", 0.4241, 0.677, 0.9591], ["O", 0.1339, 0.2141, 0.4218], ["O", 0.2108, 0.4461, 0.434], ["O", 0.5453, 0.6888, 0.1815], ["O", 0.5621, 0.6649, 0.4683], ["Hf", 0.7292, 0.0405, 0.9066], ["O", 0.8513, 0.1267, 0.8047], ["O", 0.3743, 0.0089, 0.0924], ["O", 0.6666, 0.7048, 0.8385], ["O", 0.8217, 0.772, 0.3339], ["O", 0.4781, 0.7635, 0.6813], ["Hf", 0.3616, 0.7339, 0.1583], ["Hf", 0.2847, 0.3092, 0.3409], ["Hf", 0.3337, 0.6737, 0.7695], ["Si", 0.1591, 0.9258, 0.7791], ["O", 0.2725, 0.7153, 0.5784], ["Hf", 0.8917, 0.4446, 0.92], ["O", 0.8207, 0.0795, 0.5471], ["O", 0.2251, 0.8149, 0.0571], ["Hf", 0.545, 0.5512, 0.3157], ["O", 0.0199, 0.9656, 0.1692], ["Hf", 0.2381, 0.1284, 0.5636], ["O", 0.757, 0.9823, 0.0862], ["Hf", 0.591, 0.6218, 0.0121], ["O", 0.2536, 0.3078, 0.6083], ["O", 0.3417, 0.5012, 0.7573], ["Hf", 0.5589, 0.2458, 0.4077], ["O", 0.6867, 0.4861, 0.9233], ["O", 0.4233, 0.2362, 0.2051], ["O", 0.0126, 0.4762, 0.735], ["O", 0.6834, 0.2929, 0.275], ["O", 0.7324, 0.5228, 0.3503], ["O", 0.0483, 0.5769, 0.5258], ["Hf", 0.4191, 0.7801, 0.4742], ["O", 0.2125, 0.0658, 0.2601], ["O", 0.8425, 0.4312, 0.099], ["O", 0.3502, 0.3405, 0.9791], ["Hf", 0.453, 0.9654, 0.6924], ["Hf", 0.1334, 0.8296, 0.5046], ["Hf", 0.1625, 0.5715, 0.315], ["O", 0.1848, 0.2795, 0.8337], ["O", 0.5938, 0.5046, 0.6915], ["O", 0.3835, 0.1339, 0.6925], ["O", 0.9735, 0.2923, 0.9431], ["Si", 0.7941, 0.7517, 0.9061]]}, "run_times": ["r²SCAN and HSE06 on the channel's crystal in our DFT code (8 atoms): 44 s on 16 vCPUs (Intel Xeon).", "melt, quench and vibrations of the glass with PET-MAD, 6 runs (99 atoms): 1,576 to 2,757 s each on 4 vCPUs (AMD EPYC).", "r²SCAN relaxation of the glass in our DFT code, 6 runs (99 atoms): 158 to 299 s each on 16 vCPUs (AMD EPYC, Intel Xeon).", "levels of the glass in our DFT code, once with HSE06 and twice with dielectric-dependent PBE0, 6 runs (99 atoms): 419 to 753 s each on 16 vCPUs (AMD EPYC, Intel Xeon).", "melt and quench of the insulator on the channel with PET-MAD, 10 runs (227 atoms): 468 to 1,348 s each on 16 vCPUs (AMD EPYC, Intel Xeon).", "r²SCAN relaxation of the stack in our DFT code, 10 runs (227 atoms): 313 to 645 s each on 16 vCPUs (AMD EPYC, Intel Xeon)."]}